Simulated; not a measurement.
{"formula": "La10MgGa9O30", "space_group": "P-1", "property": "orbital make-up of the electronic states", "method": {"name": "r²SCAN, with Löwdin's projections of the states", "program": "our DFT code", "known_error": "In our tests on 61 crystals, our DFT code and VASP agreed within 0.05 eV on a centre and 1 point on a share nine times in ten, but another choice of orbitals often changes a share by 10 to 60% of itself, and typically moves a centre by 0.1 eV, or by 0.3 for an early metal's d and 0.7 for a metal's p."}, "notes": ["Our DFT code projects the states on free atoms' orbitals, made orthogonal by Löwdin's method, and our own script averages over energy, so counts and shares are approximate.", "A shell's centre is the mean energy of the middle 80% of its filled states, over all its element's atoms, and its marks are the means around their 10% and 90% points. Its count includes its share of the bonds, so a formally empty shell has one too.", "What a shell has below the lowest energy that is counted, as in the 2s bands of N, O and F, is left out, so its count can be short.", "Energies are from the Fermi level, and states are counted down to −12 eV, or −17 for Ga 4s. A shell may have gaps between its marks, so its centre is a mean and needn't be a level. Weight in a distant band can pull a mark far out, and the centre too.", "Densities of states are of both spins, and are converged to about 5%, except beside narrow peaks and in dips. Those at the Fermi level are averaged over about 0.1 eV, so beside a steep edge they take in its tail.", "The rest of the states lies in shells that aren't named, such as most elements' outer s, or in no orbital, as between the atoms. Most metals' empty p shells aren't projected on, so their neighbours' counts and shares take in part of that weight.", "The d shell of La is wide enough to take in part of the neighbours' states, so its weight in the filled states and at the Fermi level can be too high.", "The f shell of La is empty in the free atom, so its count is mixed in from other states, and its weight in the filled states and at the Fermi level depends much on the projection."], "caution": "The crystal's structure or ground state is in some doubt; see the notes after the results.", "structure": {"cell": {"a": 7.797, "b": 9.446, "c": 9.569, "alpha": 81.19, "beta": 66.29, "gamma": 66.62}, "sites": [["La", "2i", 0.0489, 0.2982, 0.0994], ["La", "2i", 0.1502, 0.9007, 0.2976], ["La", "2i", 0.2501, 0.5, 0.5002], ["La", "2i", 0.3454, 0.0993, 0.7026], ["La", "2i", 0.4463, 0.7026, 0.9008], ["Mg", "1a", 0, 0, 0], ["Ga", "1d", 0.5, 0, 0], ["Ga", "2i", 0.1005, 0.599, 0.2004], ["Ga", "2i", 0.1999, 0.2004, 0.4003], ["Ga", "2i", 0.3012, 0.8001, 0.5989], ["Ga", "2i", 0.3999, 0.4001, 0.7996], ["O", "2i", -0.0035, 0.1932, 0.8722], ["O", "2i", 0.013, 0.3274, 0.5857], ["O", "2i", 0.037, 0.7872, 0.6374], ["O", "2i", 0.1612, 0.4158, 0.7629], ["O", "2i", 0.199, 0.0134, 0.5249], ["O", "2i", 0.1922, 0.8737, 0.806], ["O", "2i", 0.2017, 0.3873, 0.2735], ["O", "2i", 0.2143, 0.5252, 0.9866], ["O", "2i", 0.2458, 0.9861, 0.0367], ["O", "2i", 0.363, 0.6127, 0.1636], ["O", "2i", 0.3972, 0.2136, 0.923], ["O", "2i", 0.3879, 0.0767, 0.2138], ["O", "2i", 0.4007, 0.5862, 0.6735], ["O", "2i", 0.4117, 0.7256, 0.3877], ["O", "2i", 0.434, 0.1895, 0.4408]], "relaxed_in": "r²SCAN", "starting_structure": "a calculated one from the Materials Project"}, "values": {"filled_shells": {"La 5d": {"electrons_per_atom": 1.1, "centre_eV": -2.17, "lower_mark_eV": -4.3, "upper_mark_eV": -0.7}, "La 4f": {"electrons_per_atom": 0.2, "centre_eV": -1.41, "lower_mark_eV": -3.6, "upper_mark_eV": -0.4}, "Ga 4s": {"electrons_per_atom": 0.5, "centre_eV": -5.7, "lower_mark_eV": -7.9, "upper_mark_eV": -2.8}, "Ga 4p": {"electrons_per_atom": 0.7, "centre_eV": -3.4, "lower_mark_eV": -5.2, "upper_mark_eV": -1.5}, "O 2p": {"electrons_per_atom": 4.9, "centre_eV": -1.73, "lower_mark_eV": -4.4, "upper_mark_eV": -0.3}}, "states_at_the_fermi_level_per_eV_per_atom": 0.35, "mean_states_per_eV_per_atom_in_ranges_from_the_fermi_level": {"−1.5 to 0 eV": 1.03, "−0.3 to 0 eV": 0.88, "0 to 0.3 eV": 0.07, "0 to 1.5 eV": 0.014}, "shares_at_the_fermi_level_percent": {"O 2p": 94, "La 5d": 2, "La 4f": 1, "the rest": 3}, "states_at_the_fermi_level_per_eV_per_atom_of_its_element": {"La 5d": 0.032, "La 4f": 0.013, "Ga 4s": 0.001, "Ga 4p": 0.004, "O 2p": 0.55}}, "ground_state": {"method": "r²SCAN", "program": "our DFT code", "energy_above_hull_meV_per_atom": 19, "magnetic_order": "none"}, "notes_on_the_results": {"notes": ["Within 1.5 eV of the Fermi level the density of states, per eV and atom and averaged over about 0.1 eV, is highest (1.32) at −0.75 eV. It stays above half of that from −2.38 to −0.03 eV, which reaches beyond those 1.5 eV. Within 1.5 eV of the Fermi level it is lowest (0.000) at the upper end of that range.", "The remaining notes are on the crystal's structure and ground state.", "The ground state's Fermi level lies less than 0.1 eV below a gap of about 4.8 eV, with 1 hole between them for every 50 atoms. A functional without exact exchange, or a high symmetry, can spread out a carrier that the real crystal traps."]}, "run_times": {"this_property": ["Our DFT code, r²SCAN single point with density of states (50 atoms, 96 k-points, 640-point k-mesh for the density of states): 18 min on 16 vCPUs (Intel Xeon)."]}}